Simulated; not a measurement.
{"formula": "Mg4SnGe", "space_group": "R-3m", "property": "Bader charges", "method": {"name": "r²SCAN, with Bader's analysis of the density", "program": "our DFT code", "known_error": "In our tests on over 100 crystals, our DFT code's and VASP's mean charges of an element differed by 0.01 e in the median, and by about 0.3 e at most, in perchlorates, where our DFT code's match a calculation with all the electrons."}, "notes": ["A Bader charge is not an oxidation state: in a salt it's usually smaller, and in an alloy it also counts how the atoms share the space.", "Our own script averages the atoms' charges, and gives any maximum of the density on a bond between two like atoms of a non-metal or metalloid to those atoms.", "The values leave out spin–orbit coupling.", "The remaining notes are on the crystal's structure and ground state.", "With spin–orbit coupling a gap in r²SCAN is usually too narrow, so it needn't be nearer the real one than the gap without."], "caution": "The crystal's structure or ground state is in some doubt; see the notes after the results.", "values": {"mean_charges_e": {"Mg": 1.53, "Sn": -3.06, "Ge": -3.08}, "mean_basin_volumes_Å3": {"Mg": 7.7, "Sn": 58.1, "Ge": 52.7}}, "structure": {"cell": {"a": 4.647, "c": 22.73}, "sites": [["Mg", "6c", 0, 0, 0.1279], ["Mg", "6c", 0, 0, 0.3785], ["Sn", "3a", 0, 0, 0], ["Ge", "3b", 0, 0, 0.5]], "relaxed_in": "r²SCAN", "starting_structure": "a calculated one from the Alexandria database"}, "ground_state": {"method": "r²SCAN", "program": "our DFT code", "energy_above_hull_meV_per_atom": 18, "magnetic_order": "none"}, "notes_on_the_results": {"notes": ["The remaining notes are on the crystal's structure and ground state.", "In r²SCAN, a gap as narrow as this crystal's is often half the real one, or less."]}, "run_times": {"this_property": ["Our DFT code, r²SCAN single point with Bader charges (6 atoms, 256 k-points): 8 s on 4 vCPUs (AMD EPYC)."]}}